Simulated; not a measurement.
{"formula": "Cr3Nb5Se20", "space_group": "P1", "property": "relaxed structure and formation energy", "method": {"name": "r²SCAN+rVV10", "program": "dft", "known_error": "On layered crystals in our tests, it missed measured formation enthalpies by 0.08 eV per atom and volumes by 1.9% on average. Its competing phases and elements may have used any of our builds. Put on one zero, their energies agreed within 0.13 meV per atom in nine of ten, but about one magnetic run in fifty ended in another state."}, "notes": ["The hull is built from a list of measured and predicted phases of these elements, in the same method. Most of those were relaxed by a learned potential and then loosely by DFT, which in a few left the potential's cell as it was.", "In our tests the cohesive energies of 22 transition metals missed by 0.4 eV per atom on average, and a compound carries its elements' errors in proportion.", "The states at the Fermi level are averaged over about 0.1 eV.", "A label such as Cr1 counts that element's sites, in the structure's order.", "The formation energy is relative to antiferromagnetic bcc Cr, bcc Nb and trigonal Se.", "Without a U, r²SCAN+rVV10 can turn an insulating sulfide or selenide with moments into a metal, as r²SCAN did GaV₄S₈ in our tests, though most such metals had no gap in HSE06 either.", "r²SCAN+rVV10 can give a metal moments that are too large, or that the real one lacks, and can choose the wrong order."], "caution": "Some of these results are doubtful; see the notes after them.", "values": {"formation_energy_eV_per_atom": -0.786, "energy_above_hull_meV_per_atom": 12, "cohesive_energy_eV_per_atom": 4.33, "band_gap_eV": 0.0, "states_at_fermi_level_per_eV_per_atom": 0.16, "unenhanced_sommerfeld_coefficient_mJ_per_K2_per_mol_of_atoms": 0.37, "density_g_per_cm3": 5.94, "volume_Å3_per_atom": 21.98, "magnetic_order": "antiferromagnetic", "kind_of_order_is_decided_in_this_method": true, "net_moment_μB_per_formula_unit": 0.0, "dimensions_of_bonding": 2, "is_polar": true, "nearest_neighbours_Å": {"Se–Se": 2.34, "Nb–Se": 2.43, "Cr–Se": 2.49}, "neighbours": {"Cr1, Cr3, Cr4, Cr5 and Cr6": "6 Se at 2.49 to 2.58 Å [CrSe₆ octahedron, angles 82 to 97°]", "Cr2": "6 Se at 2.49 to 2.58 Å and 2 Nb at 3.24 and 3.26 Å [CrSe₆ octahedron, angles 84 to 98°]", "Nb1, Nb2, Nb4, Nb5, Nb6, Nb7, Nb8 and Nb9": "8 Se at 2.63 to 2.79 Å", "Nb3 and Nb10": "6 Se at 2.43 to 2.80 Å, 1 Cr at 3.24 to 3.26 Å and 1 Nb at 3.29 Å [NbSe₆ octahedron, uneven bonds, angles 76 to 102°]", "Se1, Se13, Se17, Se21, Se37 and Se38": "2 Cr at 2.49 to 2.55 Å and 1 Nb at 2.73 to 2.75 Å", "Se2, Se20, Se22 and Se39": "3 Cr at 2.49 to 2.52 Å", "Se3, Se6, Se8, Se9, Se14, Se15, Se18, Se19, Se23, Se25, Se26, Se27, Se31, Se34, Se35 and Se36": "1 Se at 2.34 to 2.36 Å and 2 Nb at 2.64 to 2.69 Å", "Se4, Se7, Se16, Se28, Se30 and Se33": "1 Cr at 2.50 to 2.53 Å and 3 Nb at 2.63 to 2.78 Å", "Se5 and Se29": "2 Nb at 2.56 to 2.62 Å and 1 Cr at 2.53 to 2.56 Å", "Se10": "3 Nb (2 at 2.57 and 1 at 2.72 Å)", "Se11 and Se40": "4 Nb at 2.64 to 2.80 Å", "Se12 and Se32": "1 Nb at 2.43 Å and 2 Cr at 2.57 to 2.58 Å", "Se24": "3 Nb (2 at 2.65 and 1 at 2.74 Å)"}, "shortest_distances_of_other_pairs_Å": {"Cr–Cr": 3.45}, "lowest_mixture_of_other_formulas": [{"formula": "NbSe3", "space_group": "P2_1/m", "share_of_atoms": 0.571, "formation_energy_eV_per_atom": -0.801, "structure_is_from": "the Materials Project"}, {"formula": "CrNbSe5", "space_group": "P2_1/m", "share_of_atoms": 0.25, "formation_energy_eV_per_atom": -0.767, "structure_is_from": "the Materials Project"}, {"formula": "Cr2Se3", "space_group": "R-3", "share_of_atoms": 0.179, "formation_energy_eV_per_atom": -0.834, "structure_is_from": "the Materials Project"}], "energy_above_that_mixture_meV_per_atom": 12}, "structure": {"cell": {"a": 7.035, "b": 10.477, "c": 16.867, "alpha": 81.9, "beta": 89.97, "gamma": 89.93}, "sites": [["Cr", "1a", 0, 0, 0], ["Cr", "1a", 0.0003, 0.4988, 0.502], ["Cr", "1a", 0.2559, 0.7122, 0.0721], ["Cr", "1a", 0.5042, 0.4995, 0.5017], ["Cr", "1a", 0.5089, 0.9979, 0.9998], ["Cr", "1a", 0.7469, 0.7141, 0.0722], ["Nb", "1a", 0.0024, 0.3744, 0.1508], ["Nb", "1a", 0.0047, 0.8767, 0.6529], ["Nb", "1a", 0.2379, 0.2393, 0.5696], ["Nb", "1a", 0.2489, 0.8293, 0.4214], ["Nb", "1a", 0.2536, 0.3375, 0.922], ["Nb", "1a", 0.5015, 0.8797, 0.651], ["Nb", "1a", 0.5028, 0.3737, 0.1509], ["Nb", "1a", 0.7533, 0.3383, 0.9216], ["Nb", "1a", 0.7573, 0.8297, 0.4208], ["Nb", "1a", 0.7697, 0.2386, 0.5703], ["Se", "1a", 0.0015, 0.6293, 0.1735], ["Se", "1a", 0.0011, 0.7748, 0.9689], ["Se", "1a", 0.0031, 0.0125, 0.3665], ["Se", "1a", 0.0027, 0.2309, 0.027], ["Se", "1a", 0.0031, 0.2782, 0.4531], ["Se", "1a", 0.0034, 0.5245, 0.871], ["Se", "1a", 0.0025, 0.727, 0.5295], ["Se", "1a", 0.0039, 0.3411, 0.8046], ["Se", "1a", 0.0038, 0.8297, 0.3001], ["Se", "1a", 0.0047, 0.1291, 0.6753], ["Se", "1a", 0.2503, 0.9812, 0.5436], ["Se", "1a", 0.252, 0.4513, 0.6126], ["Se", "1a", 0.2517, 0.5743, 0.4024], ["Se", "1a", 0.2528, 0.188, 0.2017], ["Se", "1a", 0.2527, 0.3717, 0.2681], ["Se", "1a", 0.2532, 0.481, 0.0456], ["Se", "1a", 0.2543, 0.0832, 0.8986], ["Se", "1a", 0.2545, 0.88, 0.7722], ["Se", "1a", 0.2549, 0.6967, 0.707], ["Se", "1a", 0.2548, 0.9373, 0.103], ["Se", "1a", 0.5014, 0.6274, 0.1761], ["Se", "1a", 0.5013, 0.7746, 0.9652], ["Se", "1a", 0.5028, 0.011, 0.369], ["Se", "1a", 0.5029, 0.1347, 0.6704], ["Se", "1a", 0.5031, 0.34, 0.8042], ["Se", "1a", 0.5029, 0.5238, 0.8707], ["Se", "1a", 0.503, 0.8294, 0.3023], ["Se", "1a", 0.5044, 0.2295, 0.0269], ["Se", "1a", 0.5043, 0.2761, 0.4609], ["Se", "1a", 0.5041, 0.7295, 0.5281], ["Se", "1a", 0.7523, 0.3723, 0.2681], ["Se", "1a", 0.7525, 0.4494, 0.6146], ["Se", "1a", 0.7518, 0.4823, 0.0456], ["Se", "1a", 0.7517, 0.6975, 0.7066], ["Se", "1a", 0.7517, 0.8809, 0.7713], ["Se", "1a", 0.753, 0.1881, 0.2021], ["Se", "1a", 0.7536, 0.5754, 0.4006], ["Se", "1a", 0.7546, 0.0853, 0.8959], ["Se", "1a", 0.7546, 0.9373, 0.1068], ["Se", "1a", 0.7553, 0.9811, 0.5441]], "relaxed_in": "r²SCAN+rVV10", "before_relaxation": {"source": "a calculated one from the Materials Project", "space_group": "Pm", "cell": {"a": 10.519, "b": 3.544, "c": 17.355, "beta": 97.86}, "sites": [["Cr", "1a", 0, 0, 0], ["Cr", "1a", 0.4893, 0, 0.4953], ["Cr", "1b", 0.7216, 0.5, 0.9377], ["Nb", "1a", 0.3858, 0, 0.8568], ["Nb", "1a", 0.8825, 0, 0.3567], ["Nb", "1b", 0.2475, 0.5, 0.4432], ["Nb", "1b", 0.3357, 0.5, 0.081], ["Nb", "1b", 0.8317, 0.5, 0.5804], ["Se", "1a", 0.0148, 0, 0.6352], ["Se", "1a", 0.1412, 0, 0.3397], ["Se", "1a", 0.2338, 0, 0.9753], ["Se", "1a", 0.2827, 0, 0.5536], ["Se", "1a", 0.3302, 0, 0.1969], ["Se", "1a", 0.5199, 0, 0.1355], ["Se", "1a", 0.641, 0, 0.838], ["Se", "1a", 0.7275, 0, 0.4755], ["Se", "1a", 0.7819, 0, 0.0396], ["Se", "1a", 0.826, 0, 0.6971], ["Se", "1b", 0.0806, 0.5, 0.0997], ["Se", "1b", 0.2018, 0.5, 0.8021], ["Se", "1b", 0.3919, 0.5, 0.741], ["Se", "1b", 0.456, 0.5, 0.3904], ["Se", "1b", 0.4879, 0.5, 0.9625], ["Se", "1b", 0.5727, 0.5, 0.5932], ["Se", "1b", 0.7003, 0.5, 0.3007], ["Se", "1b", 0.8898, 0.5, 0.24], ["Se", "1b", 0.9398, 0.5, 0.8983], ["Se", "1b", 0.986, 0.5, 0.4624]]}}, "notes_on_the_results": {"notes": ["DFT reaches this structure both by itself and after a learned potential has taken the relaxation's first steps. No distortion of lower symmetry was looked for, except any that an order of spins or orbitals brings, so the crystal may be unstable against one.", "The crystal's relaxation began in space group Pm with 28 atoms in the primitive cell, and didn't keep that symmetry.", "Through their 6 Se, Cr1, Cr3, Cr5 and Cr6 each share edges with 4 Cr and 2 Nb, and a corner with 1 Nb. Through their 6 Se, Cr2 and Cr4 each share edges with 2 Cr and 4 Nb, and a corner with 1 Nb. Through its 6 to 8 Se, each Nb shares faces with 0 to 2 Nb, edges with 0 to 2 Cr and 2 to 4 Nb, and corners with 0 to 1 Cr and 0 to 1 Nb.", "The strongest bonds, judged by their lengths, form layers, and the shortest contact between those is Se–Se at 3.20 Å.", "Another structure of this formula, one from the Materials Project in space group Pm, lies 1 meV per atom below the crystal, which counts as a tie, and has nearly the same volume.", "Against the structure on which the magnetic orders were first compared, the lowest one's relaxation shifts atoms by up to 0.12 Å."]}, "run_times": {"relaxation_and_ground_state": ["The learned potential PET-OMat, first guess at the structure, which DFT may not use (28 atoms): 13 s on 4 vCPUs (Intel Xeon).", "r²SCAN+rVV10 single point, 28 runs: from 22 s (28 atoms, 60 k-points, spin-polarised, light settings) to 6.0 min (112 atoms, 16 k-points, spin-polarised, light settings) on 16 vCPUs, summing to 46 min.", "r²SCAN+rVV10 relaxation, 8 runs (spin-polarised): from 55 s (28 atoms, 72 k-points, 2 steps) to 71 min (112 atoms, 18 k-points, 12 steps) on 16 vCPUs, summing to 96 min.", "r²SCAN+rVV10 relaxation (112 atoms, 48 k-points, spin-polarised, 4 steps): 30 min on 32 vCPUs (Intel Xeon).", "r²SCAN+rVV10 single point (28 atoms, 16 k-points, spin-polarised): 3.5 min on 16 vCPUs (Intel Xeon).", "r²SCAN+rVV10 single point with band energies (112 atoms, 48 k-points, bands at 80 k-points, spin-polarised): 24 min on 32 vCPUs (AMD EPYC).", "Together these used 68 vCPU-hours."]}}